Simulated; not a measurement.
{"formula": "Al5O6(BO3)", "space_group": "Cmc2_1", "property": "spin–orbit splittings at the band edges", "method": {"name": "r²SCAN with spin–orbit coupling", "program": "dft", "known_error": "In our tests on 11 semiconductors with no atom heavier than tellurium, r²SCAN's split-off energies were typically 5% under the measured ones (in Carrier and Wei, arXiv:cond-mat/0403409), while its gaps are usually too narrow, and its spin splittings have had only one test against measurement (Sakano et al., arXiv:1205.3005)."}, "notes": ["The bands, and so the gap, were made self-consistent with spin–orbit coupling, with no atom moved.", "Coordinates of k are in the reciprocal axes of the conventional cell.", "The remaining notes are on the crystal's structure and ground state.", "The gap in r²SCAN is typically 20 to 30% too narrow, by our tests."], "values": {"r²SCAN_gap_without_the_coupling_eV": 5.63, "r²SCAN_gap_with_the_coupling_eV": 5.63, "valence_top_at": "near k = (0.56, 0.02, 0)", "conduction_bottom_at": "Γ", "valence_spin_splitting_meV": 1, "conduction_spin_splitting_meV": 0, "conduction_spin_splitting_coefficient_α_eV_Å": "under 0.05"}, "structure": {"cell": {"a": 5.678, "b": 14.996, "c": 7.698}, "sites": [["Al", "4a", 0, 0.0563, 0.0001], ["Al", "4a", 0, 0.2031, 0.3508], ["Al", "4a", 0, 0.2444, 0], ["Al", "8b", 0.248, 0.116, 0.6844], ["B", "4a", 0, 0.4846, 0.4623], ["O", "4a", 0, 0.0456, 0.6115], ["O", "4a", 0, 0.1478, 0.1472], ["O", "4a", 0, 0.1696, 0.8161], ["O", "4a", 0, 0.3088, 0.2489], ["O", "4a", 0, 0.4536, 0.0911], ["O", "8b", 0.2104, 0.4522, 0.398], ["O", "8b", 0.2428, 0.1903, 0.4842]], "relaxed_in": "r²SCAN", "starting_structure": "a calculated one from the Materials Project"}, "ground_state": {"method": "r²SCAN", "program": "dft", "energy_above_hull_meV_per_atom": 0, "magnetic_order": "none"}, "notes_on_the_results": {"notes": ["Without the coupling, neither edge is a threefold level that lies clear of the other bands, so no split-off energy is given.", "Spins at the valence edge: the band's two branches lie within 1 meV of each other. The edge is a valley away from the k-points at which time reversal makes them meet, so it has no Rashba coefficient.", "Spins at the conduction edge: the band's two branches lie within 1 meV of each other. Near Γ they have no splitting that is linear in k, or one with a coefficient under 0.05 eV Å."]}, "run_times": {"this_property": ["r²SCAN+SOC single point with band energies (30 atoms, 36 k-points, with a search for the band edges): 4.0 min on 16 vCPUs (AMD EPYC)."]}}